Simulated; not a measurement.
{"formula": "MgRhZn4", "space_group": "Pmma", "property": "relaxed structure and formation energy", "method": {"name": "r²SCAN", "program": "dft", "known_error": "On alloys and other crystals with few anions or none in our tests, it missed measured formation enthalpies by 0.05 eV per atom and volumes by 1.5% on average. Its competing phases and elements may have used any of our builds. Put on one zero, their energies agreed within 0.13 meV per atom in nine of ten, but about one magnetic run in fifty ended in another state."}, "notes": ["A learned potential took the relaxation's first steps, and DFT finished it. No distortion of lower symmetry was looked for, except any that an order of spins or orbitals brings, so the crystal may be unstable against one.", "The hull is built from a list of measured and predicted phases of these elements, in the same method. Most of those were relaxed by a learned potential and then loosely by DFT, which in a few left the potential's cell as it was.", "In our tests the cohesive energies of 22 transition metals missed by 0.4 eV per atom on average, and a compound carries its elements' errors in proportion.", "The states at the Fermi level are averaged over about 0.1 eV.", "A label such as Zn1 counts that element's sites, in the structure's order.", "The formation energy is relative to hcp Mg, fcc Rh and hcp Zn.", "Our list of phases has no other structure of this formula, so none was compared."], "structure": {"cell": {"a": 8.582, "b": 2.922, "c": 7.261}, "sites": [["Mg", "2e", 0.25, 0, 0.4503], ["Rh", "2e", 0.25, 0, 0.8209], ["Zn", "2a", 0, 0, 0], ["Zn", "2f", 0.25, 0.5, 0.117], ["Zn", "4j", 0.0295, 0.5, 0.6801]], "relaxed_in": "r²SCAN", "before_relaxation": {"source": "a calculated one from the Alexandria database", "space_group": "Pmma", "cell": {"a": 8.727, "b": 2.978, "c": 7.291}, "sites": [["Mg", "2e", 0.25, 0, 0.4486], ["Rh", "2e", 0.25, 0, 0.8198], ["Zn", "2a", 0, 0, 0], ["Zn", "2f", 0.25, 0.5, 0.1174], ["Zn", "4j", 0.0307, 0.5, 0.68]]}}, "values": {"formation_energy_eV_per_atom": -0.227, "energy_above_hull_meV_per_atom": 117, "cohesive_energy_eV_per_atom": 2.4, "band_gap_eV": 0.0, "states_at_fermi_level_per_eV_per_atom": 0.3, "unenhanced_sommerfeld_coefficient_mJ_per_K2_per_mol_of_atoms": 0.71, "density_g_per_cm3": 7.09, "volume_Å3_per_atom": 15.17, "magnetic_order": "none", "dimensions_of_bonding": 3, "is_polar": false, "nearest_neighbours_Å": {"Rh–Zn": 2.51, "Mg–Rh": 2.69}, "neighbours": {"Mg": "1 Rh at 2.69 Å, 10 Zn (2 at 2.83, 4 at 2.92 and 4 at 2.96 Å) and 2 Mg at 2.92 Å", "Rh": "8 Zn (2 at 2.51 and 6 at 2.60 Å), 1 Mg at 2.69 Å and 2 Rh at 2.92 Å", "Zn1": "2 Rh at 2.51 Å and 10 Zn (4 at 2.73, 4 at 2.76 and 2 at 2.92 Å) [cuboctahedron]", "Zn2": "2 Rh at 2.60 Å, 8 Zn (4 at 2.73, 2 at 2.82 and 2 at 2.92 Å) and 2 Mg at 2.83 Å [anticuboctahedron]", "Zn3": "2 Rh at 2.60 Å, 6 Zn at 2.66 to 2.92 Å and 4 Mg (2 at 2.92 and 2 at 2.96 Å) [anticuboctahedron]"}, "lowest_mixture_of_other_formulas": [{"formula": "Mg2RhZn3", "space_group": "R-3m", "share_of_atoms": 0.5, "formation_energy_eV_per_atom": -0.399, "structure_is_from": "Alexandria"}, {"formula": "Rh2Zn11", "space_group": "I-43m", "share_of_atoms": 0.433, "formation_energy_eV_per_atom": -0.275, "structure_is_from": "the Materials Project"}, {"formula": "RhZn3", "space_group": "I4/mmm", "share_of_atoms": 0.067, "formation_energy_eV_per_atom": -0.386, "structure_is_from": "Alexandria"}], "energy_above_that_mixture_meV_per_atom": 117}, "notes_on_the_results": {"notes": ["No lower state came from starting with parallel or opposed spins."]}, "run_times": {"relaxation_and_ground_state": ["The learned potential PET-MAD, first guess at the structure, which DFT may not use (12 atoms): 14 s on 4 vCPUs (AMD EPYC).", "r²SCAN single point, 8 runs (12 atoms): from 8 s (60 k-points, spin-polarised) to 18 s (192 k-points, spin-polarised, light settings) on 4 vCPUs (AMD EPYC), summing to 1.7 min.", "r²SCAN single point, 4 runs (24 atoms, 96 k-points, spin-polarised, light settings): 7 to 15 s each on 16 vCPUs, summing to 40 s.", "r²SCAN relaxation (12 atoms, 216 k-points, 4 steps): 6 s on 16 vCPUs (AMD EPYC).", "r²SCAN single point with band energies (12 atoms, 240 k-points, bands at 230 k-points): 9 s on 16 vCPUs (AMD EPYC).", "Together these used 22 vCPU-minutes."]}}